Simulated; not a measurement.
{"formula": "CsSmSiS4", "space_group": "P2_12_12_1", "property": "orbital make-up of the electronic states", "method": {"name": "r²SCAN+rVV10, with Löwdin's projections of the states", "program": "our DFT code", "known_error": "In our tests on 61 crystals, our DFT code and VASP agreed within 0.05 eV on a centre and 1 point on a share nine times in ten, but another choice of orbitals often changes a share by 10 to 60% of itself, and typically moves a centre by 0.1 eV, or by 0.3 for an early metal's d and 0.7 for a metal's p."}, "notes": ["Our DFT code projects the states on free atoms' orbitals, made orthogonal by Löwdin's method, and our own script averages over energy, so counts and shares are approximate.", "A shell's centre is the mean energy of the middle 80% of its filled states, over all its element's atoms, and its marks are the means around their 10% and 90% points. Its count includes its share of the bonds, so a formally empty shell has one too.", "Energies are from the valence-band top, and states are counted down to −17 eV. A shell may have gaps between its marks, so its centre is a mean and needn't be a level. Weight in a distant band can pull a mark far out, and the centre too.", "The shares of the highest filled and the lowest empty state are means over any states that are degenerate with them. Those within 0.3 eV can differ, since a flatter band nearby can outweigh that state.", "The rest of the states lies in shells that aren't named, such as most elements' outer s, or in no orbital, as between the atoms. Most metals' empty p shells aren't projected on, so their neighbours' counts and shares take in part of that weight.", "The empty d shell of Cs isn't projected on, so the other atoms' shares take in part of that weight.", "The d shell of Sm is wide enough to take in part of the neighbours' states, so its weight in the filled states can be too high.", "These states are calculated without spin–orbit coupling, which would split Cs 5p.", "The remaining notes are on the crystal's structure and ground state.", "Sm is calculated as trivalent, with its 4f electrons held in the core, so their moment and levels are left out. Its PAW file is pslibrary's, regenerated with an added f projector that was set by agreement with VASP.", "Sm's empty 4f level may really lie below the conduction band, and narrow the gap.", "The gap in r²SCAN+rVV10 is usually too narrow, unless a real 4f level lies inside it."], "structure": {"cell": {"a": 6.378, "b": 6.708, "c": 17.629}, "sites": [["Cs", "4a", -0.0032, 0.0098, 0.0325], ["Sm", "4a", 0.2069, 0.5164, 0.728], ["Si", "4a", 0.2109, 0.0182, 0.3353], ["S", "4a", 0.0517, 0.5147, 0.0933], ["S", "4a", 0.0698, 0.7489, 0.8564], ["S", "4a", 0.1061, 0.246, 0.8482], ["S", "4a", 0.1181, 0.0651, 0.221]], "relaxed_in": "r²SCAN+rVV10", "starting_structure": "a measured one from the Crystallography Open Database"}, "values": {"filled_shells": {"Cs 5p": {"electrons_per_atom": 6.0, "centre_eV": -7.3, "lower_mark_eV": -7.4, "upper_mark_eV": -6.9}, "Sm 5d": {"electrons_per_atom": 1.7, "centre_eV": null, "lower_mark_eV": null, "upper_mark_eV": -0.7}, "Si 3p": {"electrons_per_atom": 2.2, "centre_eV": null, "lower_mark_eV": null, "upper_mark_eV": -2.8}, "S 3p": {"electrons_per_atom": 4.8, "centre_eV": -1.74, "lower_mark_eV": -4.3, "upper_mark_eV": -0.4}}, "shares_within_0.3_eV_of_the_valence_band_top_percent": {"S 3p": 95, "Sm 5d": 2, "the rest": 3}, "shares_within_0.3_eV_of_the_conduction_band_bottom_percent": {"Sm 5d": 69, "S 3p": 11, "Si 3p": 3, "the rest": 18}, "shares_of_the_highest_filled_state_percent": {"S 3p": 96, "Sm 5d": 2, "the rest": 2}, "shares_of_the_lowest_empty_state_percent": {"Sm 5d": 68, "S 3p": 12, "Si 3p": 3, "the rest": 17}}, "ground_state": {"method": "r²SCAN+rVV10", "program": "our DFT code", "energy_above_hull_meV_per_atom": 0, "magnetic_order_without_4f_moments": "none"}, "notes_on_the_results": {"notes": ["Part of Sm 5d lies far down, among the s bands, which pull its lower mark down to −11.2 eV, and can pull its centre too, which comes out at −2.93 eV, so neither is given as a value.", "Part of Si 3p lies far down, among the s bands, which pull its lower mark down to −11.9 eV, and can pull its centre too, which comes out at −6.41 eV, so neither is given as a value.", "The highest energy at which Cs 5p holds most of the states is −7.09 eV, and the next band begins 0.80 eV above that."]}, "run_times": {"this_property": ["Our DFT code, r²SCAN+rVV10 single point with density of states (28 atoms, 48 k-points, 324-point k-mesh for the density of states): 2.5 min on 16 vCPUs (AMD EPYC)."]}}